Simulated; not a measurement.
{"formula": "Cs3As2Br6Cl3", "space_group": "P-3m1", "property": "refractive index and optical absorption", "method": {"name": "r²SCAN+rVV10 by independent particles, moved to HSE06's gap, without excitons, local fields, phonons or spin–orbit coupling", "program": "dft", "known_error": "In our tests on 54 crystals with direct gaps over 1.2 eV, it missed the refractive index measured below the gap by 3% on average, while Abbe numbers were about a quarter too high, and absorption near the edge was often only half the measured."}, "notes": ["The onsets share the error of HSE06's gap. In our tests on 150 semiconductors to which it gave 1 to 4 eV, HSE06 missed the measured gap by 0.3 eV on average, and was up to about 1 eV too narrow in ionic ones.", "The remaining notes are on the crystal's structure and ground state.", "The gap of a halide in r²SCAN+rVV10 is typically 25 to 35% too narrow, by our tests."], "values": {"refractive_index_at_long_wavelengths": 2.16, "electronic_permittivity": 4.66, "refractive_index_at_589_nm": 2.33, "refractive_index_at_589_nm_by_polarisation": {"across c": 2.33, "along c": 2.32}, "birefringence_at_long_wavelengths": 0.019, "birefringence_at_589_nm": 0.015, "abbe_number": null, "onset_of_direct_absorption_at_1_per_μm_eV": 2.76, "onset_above_band_gap_eV": 0.05, "onset_of_direct_absorption_at_10_per_μm_eV": 3.13, "direct_absorption_at_589_nm_per_μm": 0, "efficiency_of_an_ideal_solar_cell_0.5_μm_thick_by_direct_absorption_percent": 7.4}, "structure": {"cell": {"a": 7.512, "c": 9.15}, "sites": [["Cs", "1a", 0, 0, 0], ["Cs", "2d", "1/3", "2/3", 0.3143], ["As", "2d", "1/3", "2/3", 0.8197], ["Br", "6i", 0.1728, 0.8272, 0.6708], ["Cl", "3e", 0.5, 0, 0]], "relaxed_in": "r²SCAN+rVV10", "starting_structure": "a calculated one, made by putting other elements into a structure from the Materials Project or the Crystallography Open Database and relaxing it with the learned potential PET-OMat"}, "ground_state": {"method": "r²SCAN+rVV10", "program": "dft", "energy_above_hull_meV_per_atom": 2, "magnetic_order": "none"}, "notes_on_the_results": {"notes": ["Every transition is moved up by 0.50 eV, which makes the least direct gap 2.71 eV, as in HSE06. That is also its band gap.", "The transition across r²SCAN+rVV10's least direct gap, at Γ, is allowed: its Kane energy 2|p|²/m is 1.99 eV, as a mean over polarisations (0.00 across c and 6.0 along c).", "Some polarisation reaches 1 per μm at 2.72 eV, and at 3.05 eV all of them do, a spread of 0.33 eV. By axis, it is first reached at 3.05 eV across c and 2.72 eV along c.", "Up to 10 eV, the mean ε₂, smoothed by 0.1 eV, has peaks of 6.9 at 4.0 eV, 5.6 at 5.2 eV, 0.91 at 7.0 eV and 5.2 at 8.7 eV.", "The mean index rises by 0.1845 from 656 to 486 nm, for an Abbe number of 7.2, which doesn't count, since the crystal absorbs at or near those wavelengths.", "Sunlight (AM1.5G) offers 3.9 mA/cm² above the band gap of 2.71 eV, of which a film 500 nm thick on a mirror, with no reflection at its front, absorbs 3.3. With only the radiative loss of a perfect absorber with that gap, a film's efficiency would be 7.4%."]}, "run_times": {"this_property": ["HSE06 single point with band energies (14 atoms, 18 k-points, bands at 3 k-points): 12 s on 16 vCPUs (AMD EPYC).", "r²SCAN+rVV10 single point with independent-particle optics (14 atoms, 36 k-points, 138 bands, k·p interpolation between the k-points): 83 s on 4 vCPUs (Intel Xeon).", "r²SCAN+rVV10 single point with independent-particle optics (14 atoms, 36 k-points, 1 k-point for the optics, 28 empty bands): 38 s on 4 vCPUs (Intel Xeon).", "Together these used 11 vCPU-minutes."]}}